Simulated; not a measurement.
{"formula": "CsInS2", "space_group": "C2/c", "property": "refractive index and optical absorption", "method": {"name": "r²SCAN+rVV10 by independent particles, moved to HSE06's gap, without excitons, local fields, phonons or spin–orbit coupling", "program": "dft", "known_error": "In our tests on 54 crystals with direct gaps over 1.2 eV, it missed the refractive index measured below the gap by 3% on average, while Abbe numbers were about a quarter too high, and absorption near the edge was often only half the measured."}, "notes": ["The onsets share the error of HSE06's gap. In our tests on 150 semiconductors to which it gave 1 to 4 eV, HSE06 missed the measured gap by 0.3 eV on average, and was up to about 1 eV too narrow in ionic ones.", "The remaining notes are on the crystal's structure and ground state.", "The gap in r²SCAN+rVV10 is typically 20 to 30% too narrow, by our tests."], "caution": "The crystal's structure or ground state is in some doubt; see the notes after the results.", "structure": {"cell": {"a": 11.171, "b": 11.171, "c": 16.389, "beta": 99.84}, "sites": [["Cs", "8f", 0.036, 0.1875, 0.3925], ["Cs", "8f", 0.2143, 0.4379, 0.1072], ["In", "8f", 0.103, 0.1881, 0.665], ["In", "8f", 0.1455, 0.4365, 0.8352], ["S", "4e", 0, 0.4291, 0.25], ["S", "4e", 0, 0.9462, 0.25], ["S", "8f", 0.0446, 0.3123, 0.9286], ["S", "8f", 0.2058, 0.0625, 0.573], ["S", "8f", 0.2414, 0.1877, 0.2498]], "relaxed_in": "r²SCAN+rVV10", "starting_structure": "a calculated one from the Materials Project"}, "values": {"refractive_index_at_long_wavelengths": 2.07, "electronic_permittivity": 4.3, "refractive_index_at_589_nm": 2.16, "birefringence_at_long_wavelengths": 0.004, "birefringence_at_589_nm": 0.001, "abbe_number": 16, "onset_of_direct_absorption_at_1_per_μm_eV": 3.38, "onset_above_band_gap_eV": 0.03, "onset_of_direct_absorption_at_10_per_μm_eV": 3.99, "direct_absorption_at_589_nm_per_μm": 0, "efficiency_of_an_ideal_solar_cell_0.5_μm_thick_by_direct_absorption_percent": 1.7}, "ground_state": {"method": "r²SCAN+rVV10", "program": "dft", "energy_above_hull_meV_per_atom": 0, "magnetic_order": "none"}, "notes_on_the_results": {"notes": ["Every transition is moved up by 0.59 eV, which makes the least direct gap 3.36 eV, as in HSE06. That is also its band gap.", "The transition across r²SCAN+rVV10's least direct gap, at Γ, is allowed: its Kane energy 2|p|²/m is 4.33 eV, as a mean over polarisations. That is summed over the 4 transitions within about 0.03 eV of the lowest.", "Some polarisation reaches 1 per μm at 3.37 eV, and at 3.58 eV all of them do, a spread of 0.21 eV. The first polarisation lies along b and the last perpendicular to the ab plane, 90° apart.", "Up to 10 eV, the mean ε₂, smoothed by 0.1 eV, has a peak of 7.1 at 6.9 eV.", "The remaining notes are on the crystal's structure and ground state.", "Only estimates put some other structures of this formula higher, so one may still be lower. They rest partly on a stored DFT result in the DFT code's r²SCAN+rVV10, and partly on a structure that a learned potential relaxed, and DFT didn't."]}, "run_times": {"this_property": ["HSE06 single point with band energies (32 atoms, 9 k-points, bands at 5 k-points): 38 s on 32 vCPUs (AMD EPYC).", "r²SCAN+rVV10 single point with independent-particle optics (32 atoms, 18 k-points, 310 bands, k·p interpolation between the k-points): 50 s on 16 vCPUs (AMD EPYC).", "r²SCAN+rVV10 single point with independent-particle optics (32 atoms, 18 k-points, 1 k-point for the optics, 72 empty bands): 38 s on 16 vCPUs (AMD EPYC).", "Together these used 44 vCPU-minutes."]}}